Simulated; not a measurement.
{"material": "amorphous SiO₂/largely crystalline HfO₂ with an oxide layer of 75% U and 25% Al", "family": "dipole layers between amorphous silica and largely crystalline hafnia", "design": {"dopant": "U", "codopant": "Al", "share": 25}, "added_cations_1e14_per_cm2": {"Al": 1.81, "U": 5.44}, "method": "Learned potentials made this structure. NEP89 quenched the two films, and PET-MAD relaxed them, and then, with every mass set to 25 u, melted the middle of the stack at 5000 K, held it at 3200 K for 4.5 ps, cooled it to 1400 K in 9 ps and then to 100 K, and relaxed it. r²SCAN at 500 eV (PAW, Γ point, dipole correction) then relaxed it for up to 12 steps, towards 0.12 eV/Å. Atoms tagged 0 stayed where the potentials put them, and those tagged 2 moved as one body. The undoped stacks' and crystalline oxides' values were calculated beforehand in the DFT code, with the same PAW files. A threshold shift is the vacuum step of a blank, which is the same stack with a layer of HfO₂, less this stack's.", "check_against_measurements": "This method missed its check: for six elements, differences between mean shifts were 0.32 V off, where 0.25 was allowed and predicting no change gives 0.44. That supports a large change's direction, and not its size. The other quantities are unchecked. Measured with Al alone, in other stacks: +40 mV for each 10¹⁴/cm² (Suarez-Segovia et al., IEEE Electron Device Letters), and +0.12 V for 0.56 nm of its oxide (Zheng et al., IEEE Transactions on Electron Devices, 2022). No measured shift was compared for U.", "limits": "There is no silicon channel, gate metal or fixed charge, and the layer was put at the interface by hand. The potentials have no explicit long-range electrostatics. PET-MAD's energies favour large dipoles more than r²SCAN's do, so it probably exaggerates differences between layers. The slab's free faces can set its gap. The melt's height is fixed by an assumed volume for each oxide, which the added thickness mostly repeats.", "note": "This is one small glass. Its step scatters from glass to glass by 0.6 to 1.2 V, depending on the layer, so only the mean of many is a prediction. A state's shares are as the DFT code divides it among the atoms, and another division would give other shares.", "zero_of_the_shifts": "The blank only adds HfO₂ to HfO₂, which should shift nothing, yet its vacuum step lies 0.26 ± 0.05 V from that of the stack with no layer, for an unknown cause. So the zero of these shifts is unsure by about that much, and those from the blank were mostly more negative than the measured ones. This layer's mean shift is negative from the blank and positive from the stack with no layer, so the calculation doesn't show which way it moves a threshold.", "threshold_shift_of_all_cells_V": {"mean": -0.113, "standard_error": 0.063, "cells": 118, "mean_from_the_stack_with_no_layer": 0.161}, "r2SCAN": {"vacuum_step_hafnia_less_silica_eV": -2.833, "slab_gap_eV": 1.1, "highest_filled_state_shares": {"O": 0.95, "Si": 0.02, "Hf": 0.0, "U": 0.01, "Al": 0.01}, "lowest_empty_state_shares": {"O": 0.1, "Si": 0.0, "Hf": 0.0, "U": 0.89, "Al": 0.0}, "threshold_shift_V": 1.827, "largest_force_left_eV_per_angstrom": 0.085, "dopants": {"Al": {"effective_coordination_number": 4.33, "oxygen_bond_angstrom": 1.791, "share_of_its_oxygens_on_Si": 0.44, "share_of_its_oxygens_on_Hf": 0.44}, "U": {"effective_coordination_number": 4.57, "oxygen_bond_angstrom": 2.031, "share_of_its_oxygens_on_Si": 0.17, "share_of_its_oxygens_on_Hf": 0.6}}, "Si_O_Si_bridges": 42, "oxygens_on_one_Si": 12, "O_O_bonds": 0}, "structure_from_the_learned_potentials": {"cell_angstrom": [10.5, 10.5, 30.0], "elements": "O Si O Si O O O O O O Si O Si O O O O Si O Si O O O Si O O Si O O O O Si Si Si O O Si O Si O O O O O O O Si Si Si O Si O Si Si O Si O O O O Si O Si Si O O O O O O Si O O Hf O O Hf Hf Hf Hf O Hf O O Hf O Hf Hf Hf Hf O Hf O O O Hf O O Hf Hf O O O O O O O O O O O Hf Hf O O O O O Hf O Hf Hf O Hf Hf O O O Hf O O O O O O O Hf O O O O O O O O O U O U O O O U O O O Al O O O Al O O O O O O U O U O U O", "tags": "01110011101001001010010001100110000011100011000111010000011110111111101121121222211212222111122112211222212212121121222121121112222112111112121111111111111111111111111111111", "positions_angstrom": [[3.092, 1.121, 7.624], [8.836, 9.664, 10.07], [5.27, 5.721, 9.977], [2.68, 1.598, 13.876], [2.183, 6.984, 5.832], [3.866, 6.94, 7.873], [1.619, 2.43, 9.347], [9.865, 8.55, 9.433], [1.196, 2.144, 14.307], [9.058, 6.115, 8.542], [1.736, 0.165, 11.433], [5.565, 9.463, 7.465], [1.804, 0.98, 8.589], [0.184, 6.244, 10.562], [3.583, 2.873, 5.81], [0.832, 9.074, 6.471], [9.707, 3.157, 10.21], [8.568, 6.41, 7.031], [3.586, 2.901, 13.886], [7.041, 9.083, 8.027], [3.903, 4.361, 8.107], [7.725, 10.34, 19.056], [1.005, 6.893, 8.144], [4.42, 4.039, 6.592], [9.868, 6.897, 6.142], [4.977, 7.606, 11.655], [6.745, 1.436, 12.002], [9.535, 0.22, 5.463], [8.294, 2.97, 8.092], [1.821, 6.564, 12.454], [2.839, 0.767, 12.484], [8.001, 0.454, 5.996], [0.483, 0.132, 6.198], [3.167, 1.306, 6.018], [6.786, 10.088, 5.258], [8.024, 4.979, 6.409], [1.576, 5.634, 11.145], [4.385, 4.92, 12.326], [4.864, 3.681, 13.275], [7.524, 7.674, 7.273], [7.779, 2.079, 5.817], [0.487, 0.898, 7.644], [7.344, 9.097, 9.601], [1.344, 4.049, 11.449], [7.997, 10.326, 7.525], [5.934, 3.531, 6.799], [3.774, 6.914, 6.229], [8.563, 2.207, 9.561], [0.161, 1.316, 15.236], [1.357, 9.182, 11.922], [7.532, 3.424, 6.741], [1.417, 7.84, 16.953], [3.947, 5.738, 8.98], [5.308, 9.598, 5.868], [4.627, 8.132, 5.517], [0.841, 7.464, 6.62], [4.285, 0.281, 5.451], [7.324, 2.077, 10.592], [2.432, 8.352, 21.027], [2.084, 10.46, 9.83], [0.709, 2.781, 10.65], [4.343, 5.45, 5.764], [10.263, 6.979, 9.218], [5.387, 6.049, 11.624], [7.01, 8.584, 13.521], [1.978, 8.374, 14.362], [0.029, 10.326, 14.608], [2.705, 5.808, 10.012], [0.639, 1.38, 11.502], [1.712, 0.873, 5.386], [1.174, 7.958, 12.996], [5.741, 2.618, 12.465], [3.668, 3.129, 22.736], [8.972, 10.091, 20.568], [0.261, 2.757, 20.15], [8.868, 8.375, 24.69], [8.715, 3.6, 16.846], [10.165, 3.124, 24.318], [2.254, 8.377, 23.217], [4.917, 3.125, 24.32], [6.389, 10.125, 22.928], [6.26, 4.669, 18.871], [2.757, 1.407, 21.038], [8.917, 6.624, 22.732], [3.394, 10.092, 20.44], [8.868, 1.377, 24.69], [10.165, 6.624, 24.318], [10.166, 10.124, 24.319], [7.502, 1.375, 23.214], [8.857, 9.399, 13.582], [3.814, 8.647, 16.382], [3.691, 3.272, 20.515], [8.062, 1.393, 21.097], [8.917, 10.124, 22.733], [3.619, 8.378, 24.694], [8.925, 3.212, 20.664], [9.91, 5.669, 17.705], [3.619, 4.881, 24.694], [2.253, 4.878, 23.218], [3.411, 6.592, 20.446], [7.033, 6.52, 19.4], [0.809, 4.875, 24.74], [3.619, 1.378, 24.693], [8.868, 4.876, 24.691], [1.14, 6.627, 22.929], [4.986, 8.235, 20.685], [8.919, 3.125, 22.732], [6.062, 8.374, 24.738], [2.664, 5.523, 15.689], [6.39, 3.124, 22.929], [6.718, 5.865, 12.602], [4.916, 10.124, 24.319], [1.149, 1.466, 18.699], [10.007, 5.143, 20.385], [6.061, 1.374, 24.741], [9.614, 7.93, 19.493], [1.139, 3.125, 22.931], [1.14, 10.127, 22.93], [7.503, 4.875, 23.215], [0.105, 0.194, 19.803], [2.252, 1.376, 23.219], [8.618, 6.577, 20.644], [9.727, 9.325, 17.097], [7.502, 8.375, 23.215], [6.467, 1.303, 18.445], [2.356, 4.838, 21.072], [5.644, 10.366, 17.34], [3.668, 10.126, 22.735], [4.916, 6.624, 24.318], [6.389, 6.624, 22.928], [3.668, 6.628, 22.734], [7.601, 4.763, 21.121], [5.978, 0.052, 11.709], [0.81, 8.375, 24.742], [7.216, 2.138, 16.713], [7.722, 8.446, 21.112], [0.886, 4.522, 19.071], [7.901, 3.23, 18.873], [2.474, 3.112, 18.932], [0.81, 1.374, 24.742], [2.237, 6.016, 18.81], [6.061, 4.874, 24.74], [5.231, 0.045, 19.796], [0.045, 3.219, 17.7], [10.113, 7.87, 13.373], [5.778, 0.871, 14.896], [7.08, 5.785, 14.823], [7.835, 1.2, 13.241], [5.788, 9.472, 15.375], [5.352, 2.758, 19.383], [9.153, 0.672, 9.544], [9.254, 2.065, 15.421], [6.169, 8.589, 19.174], [5.699, 4.248, 14.56], [8.522, 4.494, 14.899], [4.742, 4.894, 17.573], [5.656, 8.995, 12.395], [0.858, 0.964, 16.709], [8.895, 9.684, 11.654], [2.965, 0.493, 15.101], [7.538, 1.35, 15.042], [7.856, 10.095, 15.377], [4.369, 7.31, 18.548], [2.553, 10.455, 18.63], [7.284, 5.048, 17.062], [8.623, 7.174, 15.554], [4.793, 5.078, 20.334], [9.556, 7.557, 17.346], [5.637, 6.974, 15.464], [1.995, 9.5, 16.068], [4.625, 9.226, 13.856], [3.573, 6.41, 16.938], [7.093, 8.249, 17.586]]}, "structure_after_r2SCAN": {"cell_angstrom": [10.5, 10.5, 30.0], "elements": "O Si O Si O O O O O O Si O Si O O O O Si O Si O O O Si O O Si O O O O Si Si Si O O Si O Si O O O O O O O Si Si Si O Si O Si Si O Si O O O O Si O Si Si O O O O O O Si O O Hf O O Hf Hf Hf Hf O Hf O O Hf O Hf Hf Hf Hf O Hf O O O Hf O O Hf Hf O O O O O O O O O O O Hf Hf O O O O O Hf O Hf Hf O Hf Hf O O O Hf O O O O O O O Hf O O O O O O O O O U O U O O O U O O O Al O O O Al O O O O O O U O U O U O", "tags": "01110011101001001010010001100110000011100011000111010000011110111111101121121222211212222111122112211222212212121121222121121112222112111112121111111111111111111111111111111", "positions_angstrom": [[3.092, 1.121, 7.624], [8.793, 9.64, 10.11], [5.301, 5.716, 9.904], [2.593, 1.719, 13.764], [2.183, 6.984, 5.832], [3.866, 6.94, 7.873], [1.586, 2.426, 9.351], [9.849, 8.551, 9.475], [1.076, 2.201, 14.107], [9.058, 6.115, 8.542], [1.713, 0.179, 11.394], [5.565, 9.463, 7.465], [1.804, 0.98, 8.589], [0.196, 6.258, 10.567], [3.583, 2.873, 5.81], [0.832, 9.074, 6.471], [9.649, 3.139, 10.244], [8.568, 6.41, 7.031], [3.451, 3.059, 13.807], [7.041, 9.083, 8.027], [3.903, 4.361, 8.107], [7.43, 10.403, 18.613], [1.005, 6.893, 8.144], [4.42, 4.039, 6.592], [9.868, 6.897, 6.142], [4.882, 7.695, 11.452], [6.471, 1.65, 11.708], [9.535, 0.22, 5.463], [8.294, 2.97, 8.092], [1.888, 6.57, 12.428], [2.813, 0.824, 12.432], [8.001, 0.454, 5.996], [0.483, 0.132, 6.198], [3.167, 1.306, 6.018], [6.786, 10.088, 5.258], [8.024, 4.979, 6.409], [1.577, 5.622, 11.134], [4.288, 5.128, 12.302], [4.706, 3.738, 13.039], [7.524, 7.674, 7.273], [7.779, 2.079, 5.817], [0.487, 0.898, 7.644], [7.314, 9.068, 9.614], [1.321, 4.039, 11.44], [7.997, 10.326, 7.525], [5.934, 3.531, 6.799], [3.774, 6.914, 6.229], [8.514, 2.22, 9.531], [-0.038, 1.386, 14.939], [1.356, 9.186, 11.875], [7.532, 3.424, 6.741], [1.176, 8.036, 16.767], [3.947, 5.738, 8.98], [5.308, 9.598, 5.868], [4.627, 8.132, 5.517], [0.841, 7.464, 6.62], [4.285, 0.281, 5.451], [7.123, 2.215, 10.328], [2.091, 8.469, 20.59], [2.099, 10.456, 9.818], [0.662, 2.774, 10.637], [4.343, 5.45, 5.764], [10.261, 6.985, 9.213], [5.301, 6.151, 11.483], [6.814, 8.598, 13.337], [1.954, 8.502, 14.301], [-0.132, 10.376, 14.359], [2.721, 5.795, 10.022], [0.59, 1.358, 11.473], [1.712, 0.873, 5.386], [1.216, 7.955, 12.926], [5.246, 2.698, 11.961], [3.312, 3.254, 22.283], [8.674, 10.182, 20.133], [0.01, 2.928, 19.813], [8.513, 8.5, 24.237], [8.533, 3.725, 16.467], [9.81, 3.249, 23.866], [1.898, 8.502, 22.765], [4.562, 3.25, 23.867], [6.033, 10.25, 22.475], [5.973, 4.823, 18.466], [2.415, 1.517, 20.553], [8.562, 6.749, 22.28], [3.123, 10.179, 20.062], [8.513, 1.502, 24.237], [9.81, 6.749, 23.865], [9.811, 10.249, 23.866], [7.147, 1.5, 22.762], [8.805, 9.143, 13.59], [3.717, 8.738, 16.238], [3.423, 3.405, 20.102], [7.718, 1.524, 20.597], [8.562, 10.249, 22.28], [3.264, 8.503, 24.241], [8.643, 3.349, 20.233], [9.712, 5.824, 17.333], [3.263, 5.006, 24.241], [1.897, 5.003, 22.766], [3.153, 6.733, 20.005], [6.78, 6.678, 18.921], [0.454, 5.0, 24.288], [3.263, 1.503, 24.24], [8.513, 5.001, 24.238], [0.785, 6.752, 22.476], [4.601, 8.437, 20.241], [8.564, 3.25, 22.279], [5.706, 8.499, 24.285], [2.248, 5.574, 15.411], [6.035, 3.249, 22.477], [6.68, 5.976, 12.392], [4.561, 10.249, 23.866], [0.906, 1.634, 18.402], [9.696, 5.291, 19.97], [5.706, 1.5, 24.288], [9.328, 8.128, 19.153], [0.784, 3.25, 22.478], [0.784, 10.252, 22.477], [7.148, 5.0, 22.762], [-0.192, 0.351, 19.43], [1.897, 1.501, 22.766], [8.298, 6.711, 20.217], [9.466, 9.477, 16.788], [7.147, 8.5, 22.762], [6.26, 1.493, 18.097], [2.035, 4.972, 20.615], [5.393, 10.596, 16.99], [3.312, 10.251, 22.282], [4.561, 6.749, 23.866], [6.034, 6.749, 22.475], [3.313, 6.753, 22.281], [7.276, 4.894, 20.666], [5.892, 0.161, 11.499], [0.455, 8.5, 24.289], [7.012, 2.288, 16.343], [7.352, 8.569, 20.664], [0.651, 4.689, 18.72], [7.624, 3.398, 18.463], [2.231, 3.267, 18.522], [0.455, 1.499, 24.29], [2.014, 6.156, 18.369], [5.706, 4.999, 24.288], [4.952, 0.199, 19.394], [-0.197, 3.334, 17.387], [10.184, 7.744, 13.336], [5.563, 0.988, 14.527], [6.897, 5.863, 14.507], [7.522, 1.756, 12.936], [5.637, 9.62, 15.055], [5.1, 2.907, 19.019], [9.065, 0.67, 9.637], [9.086, 2.195, 15.088], [5.84, 8.765, 18.69], [5.801, 4.104, 14.207], [8.483, 4.75, 14.632], [4.459, 4.898, 17.131], [5.57, 9.104, 12.118], [0.615, 1.064, 16.44], [8.822, 9.611, 11.712], [2.897, 0.663, 15.047], [7.33, 1.559, 14.655], [7.677, 10.309, 15.008], [4.251, 7.255, 18.185], [2.29, 10.516, 18.207], [7.052, 5.191, 16.658], [8.414, 7.513, 15.192], [4.506, 5.196, 19.954], [9.379, 7.71, 17.009], [5.276, 6.848, 15.092], [1.909, 9.686, 15.982], [4.465, 9.353, 13.567], [3.355, 6.461, 16.497], [6.749, 8.394, 17.083]]}, "run_times": ["melt and quench of 2 cells with the learned potential PET-MAD, 64 runs (173 atoms): 2,999 to 6,741 s each on 4 vCPUs (AMD EPYC, Intel Xeon).", "r²SCAN relaxation, 126 runs (173 atoms): 633 to 6,068 s each on 16 vCPUs (AMD EPYC, Intel Xeon).", "HSE06 single point, 4 runs (173 atoms): 687 to 966 s each on 16 vCPUs (AMD EPYC, Intel Xeon)."]}